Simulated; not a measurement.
{"formula": "LaPd4Ga6", "space_group": "P-6m2", "property": "plasma frequency and Fermi velocity", "method": {"name": "r²SCAN", "program": "The DFT code and BoltzTraP2 26.3.1", "known_error": "In our tests on 28 metals, its plasma frequencies missed the measured ones by 13% in the median and were mostly too high, most of all in the magnets Fe and FeSn, at 1.7 and 2.6 times the measured."}, "notes": ["BoltzTraP2 interpolated the bands from 252 irreducible k-points. The sums over the Fermi surface are at 300 K, without spin–orbit coupling. The plasma frequency is Drude's, unscreened. All electrons are taken to have one mean free path λ, which isn't calculated. Correlations that make electrons heavier are left out."], "values": {"plasma_frequency_eV": 4.91, "rms_fermi_velocity_1e5_m_per_s": 6.71, "resistivity_times_mean_free_path_1e-16_ohm_m2": 14.7, "lowest_plasma_frequency_eV": 4.12, "highest_plasma_frequency_eV": 6.19, "resistivity_times_mean_free_path_along_best_axis_1e-16_ohm_m2": 9.8, "resistivity_times_mean_free_path_along_worst_axis_1e-16_ohm_m2": 19.5}, "structure": {"cell": {"a": 7.299, "c": 4.113}, "sites": [["La", "1a", 0, 0, 0], ["Pd", "1c", "1/3", "2/3", 0], ["Pd", "3k", 0.7966, 0.2034, 0.5], ["Ga", "3j", 0.5357, 0.4643, 0], ["Ga", "3k", 0.2008, 0.7992, 0.5]], "relaxed_in": "r²SCAN", "starting_structure": "a calculated one from the Alexandria database"}, "ground_state": {"method": "r²SCAN", "program": "dft", "energy_above_hull_meV_per_atom": 55, "magnetic_order": "none"}, "notes_on_the_results": {"notes": ["The plasma frequency is 4.12 eV in the ab plane and 6.19 along c, with a root mean square of 4.91. On their own k-mesh, these sums have 0.35 states per eV and atom at the Fermi level.", "The resistivity times λ is 19.5 × 10⁻¹⁶ Ω m² in the ab plane and 9.80 along c, with a harmonic mean of 14.7."]}, "run_times": {"this_property": ["r²SCAN single point with band energies (11 atoms, 360 k-points, bands at 48 k-points): 28 s on 4 vCPUs (AMD EPYC).", "r²SCAN single point with band energies, 4 runs (11 atoms, 360 k-points): from 13 s (bands at 108 k-points) to 33 s (bands at 320 k-points) on 16 vCPUs (AMD EPYC), summing to 1.7 min.", "BoltzTraP2, band interpolation and Boltzmann transport, 3 runs (11 atoms, 6 bands): from 7 s (48 irreducible k-points) to 10 s (252 irreducible k-points) on 4 vCPUs (Intel Xeon), summing to 26 s.", "Together these used 31 vCPU-minutes."]}}